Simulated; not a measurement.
{"formula": "SrCeAgSe2S", "space_group": "Cmcm", "property": "effective masses", "method": {"name": "r²SCAN+rVV10 without spin–orbit coupling or phonons, as the bare bands' conductivity masses, averaged over each edge's carriers at 300 K", "program": "The DFT code and BoltzTraP2 26.3.1", "known_error": "We have no test on magnets or on bands as narrow as its holes', whose masses depend strongly on the functional, and whose real carriers often hop as small polarons."}, "notes": ["A carrier's mass is the harmonic mean over directions.", "The distance to the next band is the least at one k-point, among the states within 0.1 eV of the edge.", "The moments are held in their order, which a real crystal may have lost at 300 K. Another order, even of nearly the same energy, can halve or double a heavy mass.", "Values are capped at 50 mₑ. A heavier mass is only rough, and the interpolation's noise can make it far too light.", "Coordinates of k are in the reciprocal axes of the conventional cell.", "The remaining notes are on the crystal's structure and ground state.", "r²SCAN leaves the 4f electron of trivalent Ce at the Fermi level, which can make an insulator a metal. A partly filled 4f shell has several states in r²SCAN, and a calculation can end in one that is up to 0.1 eV per atom above the lowest.", "r²SCAN+rVV10 can choose the wrong magnetic order, or give one to a crystal that really has none."], "caution": "Some of these results are doubtful; see the notes after them.", "structure": {"cell": {"a": 4.233, "b": 13.614, "c": 10.659}, "sites": [["Ag", "4c", 0, 0.4773, 0.25], ["Sr", "4c", 0, 0.7426, 0.25], ["Ce", "4a", 0, 0, 0], ["Se", "8f", 0, 0.353, 0.0625], ["S", "4c", 0, 0.0845, 0.25]], "relaxed_in": "r²SCAN+rVV10", "starting_structure": "a calculated one from the Open Quantum Materials Database"}, "values": {"electron_mass_mₑ": 1.8, "electron_masses_by_direction_mₑ": {"along b": 1.2, "along a": 2.0, "along c": 2.9}, "electron_density_of_states_mass_mₑ": 1.5, "effective_density_of_conduction_states_at_300_K_per_cm3": 4.6e+19, "conduction_bottom_at": "zone-boundary point k = (0, 1, 0)", "distance_to_the_next_conduction_band_of_its_spin_eV": 0.07, "hole_mass_mₑ": "over 50", "hole_masses_by_direction_mₑ": {"along a": 36, "along b": "over 50", "along c": "over 50"}, "hole_density_of_states_mass_mₑ": 25, "effective_density_of_valence_states_at_300_K_per_cm3": 3.1e+21, "valence_top_at": "zone-boundary point k = (0.5, 0.5, 0)", "distance_to_the_next_valence_band_of_its_spin_eV": 1.12}, "ground_state": {"method": "r²SCAN+rVV10", "program": "dft", "energy_above_hull_meV_per_atom": 13, "magnetic_order": "antiferromagnetic", "kind_of_order_is_decided_in_this_method": false}, "notes_on_the_results": {"notes": ["Holes, whose edge lies at the zone-boundary point k = (0.5, 0.5, 0): 36.1 mₑ along a, 1000 along b and 1800 along c, with a harmonic mean of 100. Their density-of-states mass, with all bands and valleys, is 25.0 mₑ. At the edge's own wavevector, the next band of its spin lies 1.43 eV lower. Among the states within 0.1 eV of the edge, that vertical distance falls to about 1.12 eV.", "HSE06 puts the valence top at Γ, so the holes' masses may differ from these.", "The gap of these bands, 0.83 eV, is well under HSE06's, 2.33, so their edges may be other states than the real ones, or have other shapes.", "The conduction band may be cerium's 4f, which r²SCAN misplaces.", "The remaining notes are on the crystal's structure and ground state.", "The magnetic order is undecided, since the lowest states are too close to rank with confidence.", "The gap depends on the order: in r²SCAN+rVV10 and on the same k-points, another state, with a net moment of 1.0 μB per formula unit, has a gap that is 0.06 eV narrower.", "Beside the open 4f shell of trivalent Ce, the gap in r²SCAN+rVV10 usually opens at the 4f levels, and one of this size was typically a third of HSE06's in our tests."]}, "run_times": {"this_property": ["r²SCAN+rVV10 single point with band energies, 6 runs (12 atoms, 144 k-points, spin-polarised): from 64 s (bands at 1 k-point) to 4.6 min (bands at 320 k-points) on 16 vCPUs (Intel Xeon), summing to 14 min.", "BoltzTraP2, band interpolation and Boltzmann transport (12 atoms, 10 bands, 333 irreducible k-points): 4 s on 4 vCPUs (AMD EPYC).", "Together these used 3.9 vCPU-hours."]}}